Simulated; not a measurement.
{"film": "amorphous In–Zn oxide (In:Zn = 1:3)", "defect": "one added H", "method": "Plane-wave PAW DFT in VASP 6.6.1, with the potentials In_d, Ga_d_GW, Zn, O and H, at 450 eV, in a periodic amorphous cell of about 72 metal atoms, made self-consistent at the one k-point (¼, ¼, ¼). Each run begins with a rough one in PBEsol, which in a charged cell gives a BRMIX warning, as it starts from neutral atoms. Every run is a single point at a structure that r²SCAN relaxed in our DFT code, in a cell that a learned potential had quenched. A defect's structure is a minimum from a search about one site. It needn't be the lowest there, nor its charge the stable one. The cell has one defect for about 100 O, and a uniform background cancels any charge. Its O are matched to the perfect film's by the least movement, which also names any vacant site, and a distance from the defect is from the nearest of that site and its H. r²SCAN and LAK are meta-GGAs, and HSE06 is a screened hybrid. A quadrupole coupling, as NMR sees it, is C_Q = eQV_zz/h, where V_zz is the largest principal value in size of the electric field gradient at the nucleus, with the atoms at rest and no spin. η is that tensor's asymmetry, from 0 to 1, and near 1 the sign of C_Q means little. Q is 2.85783 for ²H, −25.58 for ¹⁷O, 772 for ¹¹⁵In, 107 for ⁷¹Ga and 122 for ⁶⁷Zn, in mb (Pyykkö, Mol. Phys. 116, 1328, 2018), the last good to 8%. The cores are frozen, so their polarisation is left out. The atoms described are any H, any hydroxyl's O, the nearest metal to any H on metal and, where electrons are trapped, the nearby metal or pair of metals whose spheres gain most s electrons in r²SCAN. Beside an H, those must also match the metals that hold the electrons in our DFT code. If that leaves no O or no metal, the most changed one is added, which is that within 4 Å whose 1s level the defect moves most, up or down. In, Ga and Zn count as bonded to O within 2.65, 2.35 and 2.5 Å, and to H within 2.45, 2.2 and 2.25, and H to O within 1.3.", "film's_making": "The film is modelled by 7 cubic, periodic and stoichiometric cells of 153 atoms, with no surface and no hydrogen of their own. A learned potential cooled each from a melt, at 30 K/ps from 1,900 to 700 K, at no pressure. Most compositions were cooled more slowly, but those like this one then tend to crystallise. 3 more of this film's cells were dropped for beginning to crystallise. r²SCAN relaxed the cells to zero pressure, though a cube keeps a shear stress of about 1 GPa, and aged them: it put a vacancy (neutral, and +2) or a proton at each O, or a hydride beside each metal atom, relaxed, undid that and relaxed again, and kept any form that was over 0.04 eV lower with no O–O or metal–metal bond. A wider search can still find lower ones. A sputtered or ALD film isn't made so, and its structure may differ.", "known_errors": "Against PySCF's r²SCAN with all electrons in 11 small molecules, the gradients at In, Ga and Zn were on average 10 to 12% too small with the usual potentials, and 2 to 4% with semicore ones, which free the next s and p shells. With either they were about 4% too small at O, and 3% too large at H. In four cells of amorphous InGaZnO₄, semicore potentials raised In's by 10%, Ga's by 9% and Zn's by 4%. No value here is corrected for that. In five defects' cells with the usual potentials, a cutoff of 600 eV or four k-points moved an element's in r²SCAN by under 1% on average. No larger cell was tried, and no second code has repeated a film.", "lab_check": "Against seven measured couplings of Zn, Ga and O in crystalline oxides and hydroxides, r²SCAN's median miss was 20%, which misses our bar of 15%, LAK's 20% and HSE06's 18%. r²SCAN's were 20 to 26% too small at three Ga, 43% at the one Zn, and up to 17% too large at three O. With semicore potentials, which we tried afterwards, its median miss was 18%. We found none at In or H, or in a film.", "series": "Quadrupole couplings: added H atoms in amorphous In–Zn oxide (In:Zn = 1:3)", "cell": {"name": "cell 1, site 129", "atoms_with_no_defect": "In18 Zn54 O81", "side_Å": 12.35, "film's_density_g/cm³": 6.03}, "charge": "−1", "hydrogen_is": "a hydroxyl", "atoms_within_4_Å_of_the_defect_or_described_below,_by_their_numbers_in_this_cell,_xyz_in_Å": "H 153: 0.00 0.00 0.00; O 80: -0.83 0.13 -0.51; O 141: 1.70 -0.33 0.65; Zn 54: 1.77 0.96 -0.85; Zn 18: 0.65 0.33 2.27; Zn 49: -0.49 -0.33 -2.36; O 137: -1.27 0.31 2.20; In 8: -2.14 -1.11 0.97; Zn 57: -1.78 1.96 -0.62; O 129: -0.41 -2.51 1.21; O 105: 1.21 0.56 -2.72; O 110: 1.67 2.60 0.44; In 17: -0.48 -3.12 -0.87; In 6: 1.61 -2.39 1.63; O 143: 0.34 -2.14 -2.52; O 133: -2.43 -2.30 -0.78; O 107: -0.18 3.14 -1.82; Zn 27: 2.25 -2.22 -2.10; O 119: 1.67 -3.39 -0.44; Zn 65: 3.81 -0.48 0.26; O 88: -2.91 1.42 -2.11; O 74: 1.36 -1.15 3.46; Zn 28: -1.94 3.66 1.11", "about_this_form": ["In r²SCAN this form's highest filled level lies over the conduction edge or within 0.3 eV of it, so in a larger cell the band may take its electrons.", "Its H is bonded as at charge +1, and metals nearby trap the two further electrons. Except in Ga-rich films with no In, such forms nearly always lie over their site's form at +1 in HSE06, even with the Fermi level at the conduction edge.", "The film doesn't go back once this defect is undone, so its changes include a lasting rearrangement."], "nuclei": [{"nucleus": "²H of atom 153", "is": "a hydroxyl's H", "neighbours_(and_how_many_O_each_metal_has)": "nearest O at 0.983 and 1.85 Å; its O has Zn at 1.93 Å (4 O), Zn at 2.06 Å (3 O), In at 2.34 Å (6 O)", "C_Q_MHz": {"r²SCAN": 0.235, "LAK": 0.234, "HSE06": 0.237}, "η": {"r²SCAN": 0.08, "LAK": 0.08, "HSE06": 0.08}}, {"nucleus": "¹⁷O of atom 80", "is": "a hydroxyl's O", "neighbours_(and_how_many_O_each_metal_has)": "Zn at 1.93 Å (4 O), Zn at 2.06 Å (3 O), In at 2.34 Å (6 O); H at 0.983 Å", "from_the_defect_Å": 0.98, "in_the_perfect_film": "Zn at 1.93 Å (4 O), Zn at 1.98 Å (4 O), Zn at 2.05 Å (5 O), In at 2.09 Å (6 O)", "moved_from_there_Å": 0.43, "in_the_perfect_film_in_r²SCAN": {"C_Q_MHz": -2.17, "η": 0.64}, "C_Q_MHz": {"r²SCAN": -5.53, "LAK": -5.87, "HSE06": -5.58}, "η": {"r²SCAN": 0.27, "LAK": 0.22, "HSE06": 0.28}}, {"nucleus": "⁶⁷Zn of atom 28", "is": "a metal with a share of the trapped electrons", "neighbours": "O at 2.01, 2.01 and 2.12 Å; nearest metal Zn at 2.44 Å", "from_the_defect_Å": 4.29, "in_the_perfect_film": "O at 1.92, 1.97, 1.98 and 2.03 Å; nearest metal Zn at 2.83 Å", "moved_from_there_Å": 0.2, "s_electrons_gained_in_r²SCAN": 0.08, "in_the_perfect_film_in_r²SCAN": {"C_Q_MHz": -15.0, "η": 0.55}, "C_Q_MHz": {"r²SCAN": -18.5, "LAK": -19.5, "HSE06": -20.0}, "η": {"r²SCAN": 0.23, "LAK": 0.21, "HSE06": 0.19}}, {"nucleus": "⁶⁷Zn of atom 57", "is": "a metal with a share of the trapped electrons", "neighbours": "O at 1.94, 2.06 and 2.33 Å; nearest metal Zn at 2.44 Å", "from_the_defect_Å": 2.71, "in_the_perfect_film": "O at 1.93, 1.98, 1.98 and 2.02 Å; nearest metal Zn at 2.83 Å", "moved_from_there_Å": 0.45, "s_electrons_gained_in_r²SCAN": 0.07, "in_the_perfect_film_in_r²SCAN": {"C_Q_MHz": -10.4, "η": 0.73}, "C_Q_MHz": {"r²SCAN": -24.3, "LAK": -25.5, "HSE06": -26.0}, "η": {"r²SCAN": 0.85, "LAK": 0.82, "HSE06": 0.79}}], "other_atoms_within_4_Å": {"columns": "the atom (and its neighbours), its distance from the defect in Å, C_Q in MHz in the perfect film in r²SCAN, the same here in r²SCAN, LAK and HSE06, and η here in r²SCAN", "rows": ["O 141 (InZn3) 1.85 3.15 3.13 2.87 3.33 0.71", "Zn 54 (4 O, was 5 O) 2.19 13.9 14.3 14.6 14.5 0.82", "Zn 18 (4 O) 2.38 13.8 15.8 16.3 16.2 0.48", "Zn 49 (4 O) 2.43 17.0 -16.4 -16.6 -16.9 0.91", "O 137 (InZn2, was InZn3) 2.56 4.00 4.09 3.87 4.37 0.27", "In 8 (6 O) 2.60 265 210 209 223 0.93", "O 129 (In3Zn) 2.82 4.14 2.07 -1.94 2.20 0.98", "O 105 (Zn4) 3.03 -2.16 -3.11 -3.05 -3.12 0.60", "O 110 (Zn4) 3.13 -1.83 -2.49 -2.34 -2.56 0.24", "In 17 (5 O) 3.27 228 193 191 202 0.41", "In 6 (6 O) 3.31 -233 -288 -287 -300 0.31", "O 143 (InZn3) 3.32 2.77 2.16 2.06 2.24 0.33", "O 133 (In2Zn, was In2Zn2) 3.44 -1.93 -1.04 1.04 -1.09 0.98", "O 107 (Zn4) 3.64 -2.33 -1.78 -1.68 -1.84 0.81", "Zn 27 (4 O) 3.79 45.0 47.1 48.2 47.1 0.25", "O 119 (In2Zn2, was In3Zn2) 3.80 1.81 -1.69 -1.59 -1.83 0.79", "Zn 65 (5 O) 3.85 -15.5 -12.6 -12.8 -13.2 0.85", "O 88 (InZn2) 3.86 2.37 2.85 2.65 2.98 0.60", "O 74 (InZn3) 3.89 -3.25 -3.44 -3.28 -3.62 0.49"]}, "run_times": ["r²SCAN ground state, with core levels and field gradients, in VASP, 2 runs (153 to 154 atoms): 422 to 464 s each on 16 vCPUs (AMD EPYC, Intel Xeon).", "LAK ground state, with core levels and field gradients, in VASP (154 atoms): 327 s on 16 vCPUs (Intel Xeon).", "HSE06 ground state, with core levels and field gradients, in VASP (154 atoms): 2,691 s on 16 vCPUs (Intel Xeon)."]}